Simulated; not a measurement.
{"material": "amorphous In₃₈Ga₃₂Zn₃₀ oxide", "family": "amorphous oxide semiconductors", "design": {"base": "In", "second": "Ga", "second_percent": 32, "third": "Zn", "third_percent": 30, "fourth": null, "fourth_percent": 0}, "nominal_atomic_percent": {"Ga": 13.62, "In": 16.17, "O": 57.45, "Zn": 12.77}, "method": "The learned potential PET-MAD-S 1.6 cooled 6 melts of about 101 atoms (starting temperature 3100 to 3400 K) at 68 to 220 K/ps, with its pressure corrected to DFT's, to 45% of their starting temperature, and then to 300 K in a few ps. r²SCAN+rVV10 then relaxed each glass's atoms and volume at 0 K. Springs kept the hot anions from pairing. So fast a quench leaves more disorder than a real glass has, and the composition may really crystallise or unmix. VASP then calculated the cells in r²SCAN+rVV10 at one k-point, without spin. A cell counts as relaxed if no force is over 0.15 eV/Å. A learned potential proposes how the ions follow a strain or a field, and directions in which it slides are pinned. That can leave one cell's modulus a fifth too high. The moduli are Voigt's averages, an upper bound. Neighbours are counted within 1.32 times the cation's usual distance to its three nearest anions, and their means are over the cations. The mean bond length averages each kind of bond's median. The formation energy is from the elements' crystals and molecules, whose runs had their own cutoff and k-meshes, with no correction. The electrons' responses are plain r²SCAN's. ε∞ is from our DFT code, by perturbation theory on a 3×3×3 mesh, with the cells as VASP had relaxed them. The ions' part of κ is VASP's, with Born charges from a finite field at one k-point. The spectrum is VASP's, of independent electrons on a 3×3×3 mesh, with the empty bands raised by HSE06's shift. Tauc's line is fitted where α is 30,000 to 200,000 per cm, and no gap is given where it ends well below the cells' lowest transitions. The index is at 633 nm, from our DFT code's ε∞, with that spectrum's dispersion.", "check_against_measurements": {"summary": "Against measurements on dense films and bulk glasses of oxides and oxynitrides, this method's mean error, and its root-mean-square error in a change, were: density 1% low and 5% (45 cases); Young's modulus 18% low and 21% (29 cases); index 1% high and 3% (34 cases); dielectric constant κ 3% low and 37% (76 cases); Tauc gap 13% low and 23% (31 cases, and 1 with no value). Over amorphous materials of all sorts, they were 1% high and 2% for 50 bond lengths, and 1% high and 13% for 53 coordination numbers. No formation energy or thermal conductivity was compared. Those cases had ε∞ from VASP's finite field at one k-point, so the index and κ with our DFT code's ε∞ haven't been compared with measurements.", "properties": {"density": {"bar": "met", "least_change_taken_as_resolved": "12%"}, "Young's modulus": {"bar": "missed, with an error in a change of 21% (23% among films), against a bar of 11% and 64% for predicting no change", "least_change_taken_as_resolved": "26%"}, "refractive index": {"bar": "missed, with an error in a change of 4.1% among films, against a bar of 3.5% and 19% for predicting no change", "least_change_taken_as_resolved": "7%"}, "dielectric constant κ": {"bar": "missed, with an error in a change of 37% (45% among films), against a bar of 15% and 90% for predicting no change", "least_change_taken_as_resolved": "57%"}, "mean bond length": {"bar": "missed, with an error in a change of 2.7% among films, against a bar of 2% and 22% for predicting no change", "least_change_taken_as_resolved": "4%"}, "mean coordination number": {"bar": "missed, with an error in a change of 13% (15% among films), against a bar of 10% and 69% for predicting no change", "least_change_taken_as_resolved": "17%"}}}, "density_g_per_cm3": {"mean": 6.082, "standard_error": 0.038, "cells": 6}, "youngs_modulus_gpa": {"mean": 104.243, "standard_error": 6.012, "cells": 6}, "refractive_index": {"mean": 2.098, "standard_error": 0.006, "cells": 4}, "static_dielectric_constant": {"mean": 14.208, "standard_error": 0.371, "cells": 4}, "mean_coordination": {"mean": 4.864, "standard_error": 0.031, "cells": 6}, "mean_bond_length_angstrom": {"mean": 2.033, "standard_error": 0.002, "cells": 6}, "formation_energy_ev_per_atom": {"mean": -1.794, "standard_error": 0.009, "cells": 6}, "reuss_lower_bound_on_youngs_modulus_gpa": 95.848, "neighbours": {"Ga": {"O": {"number": 4.5, "median_distance_angstrom": 1.888}}, "In": {"O": {"number": 5.592, "median_distance_angstrom": 2.152}}, "O": {"Ga": {"number": 1.063, "median_distance_angstrom": 1.888}, "In": {"number": 1.579, "median_distance_angstrom": 2.152}, "Zn": {"number": 0.96, "median_distance_angstrom": 2.0}}, "Zn": {"O": {"number": 4.325, "median_distance_angstrom": 2.0}}}, "notes_on_the_results": {"remarks": ["1 of the 6 melts showed Bragg peaks at first, and ended amorphous only when cooled again, faster.", "HSE06's highest filled and lowest empty levels at Γ, which may be a defect's, lie 2.47, 2.42, 2.21, 2.60 eV apart in the cells. It puts the six levels on each side of the gap 1.20 eV further apart, on average, than r²SCAN does.", "No Tauc gap is given, since the fitted line ends below the cells' lowest transitions.", "The cells' own indices are 2.106, 2.085, 2.111, 2.091, and those cells' mean density is 6.085 g/cm³."]}, "run_times": ["r²SCAN response to a field in our DFT code, 4 runs (101 atoms): 26 to 27 s each on one H100."]}